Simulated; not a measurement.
{"formula": "C14H20CuN10O8", "space_group": "P-1", "property": "effective masses", "method": {"name": "r²SCAN+rVV10 without spin–orbit coupling or phonons, as the bare bands' conductivity masses, averaged over each edge's carriers at 300 K", "program": "The DFT code and BoltzTraP2 26.3.1"}, "notes": ["A carrier's mass is the harmonic mean over directions.", "The distance to the next band is the least at one k-point, among the states within 0.1 eV of the edge.", "A density-of-states mass is that of one band with both spins which would hold as many carriers.", "The moments are held in their order, which a real crystal may have lost at 300 K. Another order, even of nearly the same energy, can halve or double a heavy mass.", "Values are capped at 50 mₑ. A heavier mass is only rough, and the interpolation's noise can make it far too light.", "Coordinates of k are in the reciprocal axes of the conventional cell.", "The remaining notes are on the crystal's structure and ground state.", "Without a U, the gap in r²SCAN+rVV10 of a compound with moments on an open d shell can be several times too narrow.", "r²SCAN+rVV10 can choose the wrong magnetic order, or give one to a crystal that really has none."], "caution": "Some of these results are doubtful; see the notes after them.", "values": {"electron_mass_mₑ": "over 50", "electron_masses_by_direction_mₑ": {"at 14° from the normal to the ac plane": "over 50", "at 11° from [101]": "over 50", "at 13° from [10−1]": "over 50"}, "electron_density_of_states_mass_mₑ": 15, "effective_density_of_conduction_states_at_300_K_per_cm3": 1.4e+21, "conduction_bottom_at": "zone-boundary point k = (0.5, −0.5, 0)", "distance_to_the_next_conduction_band_of_its_spin_eV": 1.87, "distance_to_the_conduction_bottom_of_the_other_spin_eV": 1.87, "hole_mass_mₑ": 13, "hole_masses_by_direction_mₑ": {"at 3° from a": 5.2, "at 14° from c": 44, "at 10° from the normal to the ac plane": "over 50"}, "hole_density_of_states_mass_mₑ": 7.4, "effective_density_of_valence_states_at_300_K_per_cm3": 5e+20, "valence_top_at": "zone-boundary point k = (0.5, 0.5, −0.5)", "distance_to_the_next_valence_band_of_its_spin_eV": 0.02, "distance_to_the_valence_top_of_the_other_spin_eV": 0.05}, "structure": {"cell": {"a": 8.009, "b": 8.11, "c": 8.978, "alpha": 117.51, "beta": 102.78, "gamma": 98.33}, "sites": [["Cu", "1a", 0, 0, 0], ["C", "2i", -0.0037, 0.6638, 0.2399], ["C", "2i", 0.0725, 0.8234, 0.2305], ["C", "2i", 0.1151, 0.2857, 0.3974], ["C", "2i", 0.1659, 0.4283, 0.8949], ["C", "2i", 0.2192, 0.4767, 0.5216], ["C", "2i", 0.3162, 0.5304, 0.4337], ["C", "2i", 0.3305, 0.3608, 0.1238], ["O", "2i", 0.2603, 0.8934, 0.9322], ["O", "2i", 0.3032, 0.9393, 0.6525], ["O", "2i", 0.3992, 0.1579, 0.5915], ["O", "2i", 0.4819, 0.8001, 0.1475], ["N", "2i", 0.0376, 0.1697, 0.9007], ["N", "2i", 0.1473, 0.2249, 0.2436], ["N", "2i", 0.1824, 0.3251, 0.9767], ["N", "2i", 0.27, 0.3766, 0.2681], ["N", "2i", 0.4063, 0.0985, 0.6968], ["H", "2i", 0.0183, 0.1901, 0.4102], ["H", "2i", 0.0529, 0.6222, 0.333], ["H", "2i", 0.199, 0.933, 0.3135], ["H", "2i", 0.2212, 0.5661, 0.6559], ["H", "2i", 0.2691, 0.5587, 0.9423], ["H", "2i", 0.3005, 0.914, 0.8452], ["H", "2i", 0.3601, 0.8875, 0.0126], ["H", "2i", 0.3894, 0.2408, 0.0793], ["H", "2i", 0.4104, 0.664, 0.4723], ["H", "2i", 0.4268, 0.498, 0.1702]], "relaxed_in": "r²SCAN+rVV10", "starting_structure": "a measured one from the Crystallography Open Database"}, "ground_state": {"method": "r²SCAN+rVV10", "program": "dft", "energy_above_hull_meV_per_atom": 385, "magnetic_order": "ferromagnetic", "kind_of_order_is_decided_in_this_method": false}, "notes_on_the_results": {"notes": ["The conduction band comes within 0.02 eV of its bottom at the zone-boundary point k = (0.5, 0.5, −0.5) too.", "Electrons, whose edge lies at the zone-boundary point k = (0.5, −0.5, 0): 140 mₑ at 14° from the normal to the ac plane, 250 at 11° from [101] and 2500 at 13° from [10−1], with a harmonic mean of 260. Their band comes within 0.02 eV of that edge at the zone-boundary point k = (0.5, 0.5, −0.5), where the gap counts as direct. Their density-of-states mass, that of one band with both spins which would hold as many carriers as all their valleys do, is 14.7 mₑ. At the edge's own wavevector, the next band of its spin lies 2.09 eV higher. Among the states within 0.1 eV of the edge, that vertical distance falls to about 1.87 eV. The other spin's edge lies about 1.87 eV higher.", "Holes, whose edge lies at the zone-boundary point k = (0.5, 0.5, −0.5): 5.16 mₑ at 3° from a, 44.5 at 14° from c and 69 at 10° from the normal to the ac plane, with a harmonic mean of 13.0. Their density-of-states mass, that of one band with both spins which would hold as many carriers as all their valleys do, is 7.37 mₑ. At the edge's own wavevector, the next band of its spin lies 0.11 eV lower. Among the states within 0.1 eV of the edge, that vertical distance falls to about 0.02 eV. The other spin's edge lies about 0.05 eV lower.", "HSE06 puts the valence top at zone-boundary point k = (0, 0, 0.5), so the holes' masses may differ from these.", "The gap of these bands, 1.98 eV, is well under HSE06's, 4.19, but HSE06 can overstate the gaps of such compounds, so either may be the nearer.", "The remaining notes are on the crystal's structure and ground state.", "Its volume ends 8% smaller than in the measured structure from which it began. The calculation leaves out thermal and zero-point expansion.", "The magnetic order is undecided, since the lowest states are too close to rank with confidence. The spins lie 8.0 Å or more apart and hardly couple, so they would be paramagnetic at all but the lowest temperatures."], "on_the_method": {"known_error": "We have no test on magnets or on crystals of molecules or on bands as narrow as its electrons' and holes', whose masses depend strongly on the functional, and whose real carriers often hop as small polarons."}}, "run_times": {"this_property": ["r²SCAN+rVV10 single point with band energies, 5 runs (53 atoms, 120 k-points, spin-polarised): from 1.7 min (bands at 131 k-points) to 4.4 min (bands at 298 k-points) on 16 vCPUs (Intel Xeon), summing to 12 min.", "BoltzTraP2, band interpolation and Boltzmann transport (53 atoms, 8 bands, 452 irreducible k-points): 5 s on 4 vCPUs (Intel Xeon).", "Together these used 3.3 vCPU-hours."]}}